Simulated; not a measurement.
{"formula": "Ca2Ni4SnGe3", "space_group": "P-4m2", "property": "orbital make-up of the electronic states", "method": {"name": "r²SCAN, with Löwdin's projections of the states", "program": "our DFT code", "known_error": "In our tests on 61 crystals, our DFT code and VASP agreed within 0.05 eV on a centre and 1 point on a share nine times in ten, but another choice of orbitals often changes a share by 10 to 60% of itself, and typically moves a centre by 0.1 eV, or by 0.3 for an early metal's d and 0.7 for a metal's p."}, "notes": ["Our DFT code projects the states on free atoms' orbitals, made orthogonal by Löwdin's method, and our own script averages over energy, so counts and shares are approximate.", "A shell's centre is the mean energy of the middle 80% of its filled states, over all its element's atoms, and its marks are the means around their 10% and 90% points. Its count includes its share of the bonds, so a formally empty shell has one too.", "Energies are from the Fermi level, and states are counted down to −12 eV, or −17 for Sn 5s, Sn 5p, Ge 4s and Ge 4p. A shell may have gaps between its marks, so its centre is a mean and needn't be a level. Weight in a distant band can pull a mark far out, and the centre too.", "Densities of states are of both spins, and are converged to about 5%, except beside narrow peaks and in dips. Those at the Fermi level are averaged over about 0.1 eV, so beside a steep edge they take in its tail.", "The rest of the states lies in shells that aren't named, such as most elements' outer s, or in no orbital, as between the atoms. Most metals' empty p shells aren't projected on, so their neighbours' counts and shares take in part of that weight.", "The empty d shell of Ca is projected on for the shares, and not for the counts.", "The d shell of Ca is wide enough to take in part of the neighbours' states, so its weight at the Fermi level can be too high.", "These states are calculated without spin–orbit coupling, which would split Sn 5p."], "structure": {"cell": {"a": 4.14, "c": 9.881}, "sites": [["Ca", "2g", 0, 0.5, 0.2389], ["Ni", "1a", 0, 0, 0], ["Ni", "1b", 0.5, 0.5, 0], ["Ni", "2g", 0, 0.5, 0.6423], ["Sn", "1c", 0.5, 0.5, 0.5], ["Ge", "1d", 0, 0, 0.5], ["Ge", "2g", 0, 0.5, 0.8813]], "relaxed_in": "r²SCAN", "starting_structure": "a calculated one from the Alexandria database"}, "values": {"filled_shells": {"Ni 3d": {"electrons_per_atom": 8.9, "centre_eV": -1.97, "lower_mark_eV": -3.3, "upper_mark_eV": -0.9}, "Sn 5s": {"electrons_per_atom": 1.4, "centre_eV": -7.94, "lower_mark_eV": -11.1, "upper_mark_eV": -3.1}, "Sn 5p": {"electrons_per_atom": 3.0, "centre_eV": -3.57, "lower_mark_eV": -8.3, "upper_mark_eV": -0.7}, "Ge 4s": {"electrons_per_atom": 1.6, "centre_eV": -8.97, "lower_mark_eV": -10.6, "upper_mark_eV": -4.3}, "Ge 4p": {"electrons_per_atom": 3.3, "centre_eV": -3.27, "lower_mark_eV": -5.7, "upper_mark_eV": -0.7}}, "states_at_the_fermi_level_per_eV_per_atom": 0.51, "mean_states_per_eV_per_atom_in_ranges_from_the_fermi_level": {"−1.5 to 0 eV": 0.76, "−0.3 to 0 eV": 0.59, "0 to 0.3 eV": 0.45, "0 to 1.5 eV": 0.41}, "shares_at_the_fermi_level_percent": {"Ni 3d": 45, "Ge 4p": 26, "Ca 3d": 13, "Sn 5p": 6, "Ge 4s": 2, "Sn 5s": 1, "the rest": 7}, "states_at_the_fermi_level_per_eV_per_atom_of_its_element": {"Ca 3d": 0.34, "Ni 3d": 0.57, "Sn 5s": 0.034, "Sn 5p": 0.3, "Ge 4s": 0.036, "Ge 4p": 0.44}}, "ground_state": {"method": "r²SCAN", "program": "our DFT code", "energy_above_hull_meV_per_atom": 36, "magnetic_order": "none"}, "notes_on_the_results": {"notes": ["Within 1.5 eV of the Fermi level the density of states, per eV and atom and averaged over about 0.1 eV, is highest (1.80) at the lower end of that range. Within 1.5 eV of the Fermi level it is lowest (0.30) at the upper end of that range."]}, "run_times": {"this_property": ["Our DFT code, r²SCAN single point with density of states, 2 runs (10 atoms, 324 k-points, 1,792-point k-mesh for the density of states): 34 to 40 s each on 16 vCPUs (AMD EPYC).", "Of these, the runs added for the analysis of the shells (methods run: r²SCAN) used 9.1 vCPU-minutes.", "Of these, the runs added for the analysis of the Fermi level (methods run: r²SCAN) used 11 vCPU-minutes.", "A calculation may also rest on runs that weren't added for it."]}}